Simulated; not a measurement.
{"formula": "Sr2NiIrO6", "space_group": "P2_1/c", "property": "pair of antisites", "of": {"defect": "Ir and Ni on each other's sites", "charge": 0}, "method": {"name": "r²SCAN+U (U = 2.4 eV on Ni) supercell, relaxed in a fixed cell", "program": "dft", "known_error": "It wasn't checked against measurement; in our tests larger cells changed it by up to 0.52 eV, and may change it by more where the two atoms aren't neighbours or leave their sites."}, "notes": ["Two nearby atoms of unlike elements, from among Ir, Ni and Sr, were exchanged in an antiferromagnetic supercell of 120 atoms that repeats every 9.7 Å, and all atoms were relaxed in the fixed cell.", "Only the neutral defect was calculated, though in a crystal with a gap a charged one may cost less.", "The values leave out spin–orbit coupling.", "The remaining notes are on the crystal's structure and ground state.", "With spin–orbit coupling a gap in r²SCAN+U is usually too narrow, so it needn't be nearer the real one than the gap without.", "The magnetic orders were compared without spin–orbit coupling, which is strong on Ir, and can change which is lowest.", "r²SCAN+U can choose the wrong magnetic order, or give one to a crystal that really has none."], "caution": "Some of these results are doubtful; see the notes after them.", "structure": {"cell": {"a": 5.58, "b": 5.548, "c": 9.641, "beta": 125.27}, "sites": [["Sr", "4e", 0.2525, 0.019, 0.7497], ["Ni", "2a", 0, 0, 0], ["Ir", "2d", 0.5, 0, 0.5], ["O", "4e", 0.2084, 0.0036, 0.2575], ["O", "4e", 0.2591, 0.7177, 0.0263], ["O", "4e", 0.3098, 0.2307, 0.0257]], "relaxed_in": "r²SCAN+U (U = 2.4 eV on Ni)", "starting_structure": "a calculated one from the Alexandria database"}, "values": {"energy_to_exchange_two_nearby_atoms_eV": 2.84}, "ground_state": {"method": "r²SCAN+U", "program": "dft", "energy_above_hull_meV_per_atom": 0, "magnetic_order": "antiferromagnetic"}, "notes_on_the_results": {"notes": ["Those differ slightly, which adds to the error of any difference between the runs, and can by itself fail a check.", "The cheapest pair is Ir–Ni (3.93 Å), whose exchange takes 2.84 eV.", "The mean distance to the atoms that were nearest to each site goes from 1.93 to 1.98 Å with Ni on Ir's site (6 O, which end at 1.90 to 2.26 Å) and from 2.05 to 1.97 Å with Ir on Ni's site (6 O, which end at 1.83 to 2.02 Å).", "The exchanged atoms' moments: Ni −0.9 μB, against −1.7 on its own site; Ir +0.6 μB, against +1.1 on its own site. Each is counted in a sphere whose size follows the atom's shortest bond, so part of a change can come from that. The crystal's gap in r²SCAN+U is 0.87 eV, and the swap leaves no level deep in it, and no free electrons or holes. Its empty levels lie down to about 0.1 eV under the conduction band, and its filled levels lie up to about 0.1 eV above the valence band.", "With a U, electrons can settle in several states. Those beside the swap weren't fully searched, and no start moved an electron between atoms, so a lower state may have been missed.", "A learned potential (PET-OMat) gave DFT its first guesses, and found no other low minimum by pushing the atoms around this pair, leaving aside any in which it goes back. Also relaxed: another Ir–Ni (3.93 Å), 0.10 eV higher; Ni–Sr (3.33 Å), 0.99 eV higher; Ni–Sr (3.30 Å), 1.05 eV higher. Further pairs were relaxed only with that potential, which puts Ni–Sr (3.40 Å), Ni–Sr (3.41 Å), Ir–Sr (3.43 Å) and 7 more higher, though it can misrank them, but can't rule out Ni–Sr (3.43 Å), Ni–Sr (3.47 Å) and Ni–Sr (3.50 Å).", "The remaining notes are on the crystal's structure and ground state.", "In its magnetic order, a distortion shifts atoms by up to 0.02 Å, which is averaged out in the structure that is given.", "The ground state's band edges weren't searched for again with spin–orbit coupling, so its gap with that may be too wide.", "The crystal has moments on Ir, which has no U, and in our tests on such compounds the gap in r²SCAN+U was typically a third of HSE06's."]}, "run_times": {"this_property": ["The learned potential PET-OMat, relaxations of a supercell with an antisite pair (120 atoms, 17 defect positions): 4.1 min on 16 vCPUs (AMD EPYC).", "r²SCAN+U relaxation in a fixed cell, 5 runs (120 atoms, 8 k-points, spin-polarised): from 3.1 min (5 steps) to 5.5 min (8 steps) on 16 vCPUs (AMD EPYC), summing to 20 min.", "r²SCAN+U single point, with its SCF unconverged (120 atoms, 8 k-points, spin-polarised): 40 min on 16 vCPUs (AMD EPYC).", "r²SCAN+U single point (120 atoms, 8 k-points, spin-polarised): 49 min on 32 vCPUs (Intel Xeon).", "r²SCAN+U single point, 10 runs (spin-polarised): from 18 s (40 atoms, 24 k-points) to 8.8 min (120 atoms, 36 k-points) on 16 vCPUs, summing to 39 min.", "Together these used 53 vCPU-hours.", "Its runs, timed or not, include those on the perfect crystal."]}}